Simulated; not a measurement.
{"formula": "Ca4InBi", "space_group": "P4/mmm", "property": "Bader charges", "method": {"name": "r²SCAN, with Bader's analysis of the density", "program": "our DFT code", "known_error": "In our tests on over 100 crystals, our DFT code's and VASP's mean charges of an element differed by 0.01 e in the median, and by about 0.3 e at most, in perchlorates, where our DFT code's match a calculation with all the electrons."}, "notes": ["A Bader charge is not an oxidation state: in a salt it's usually smaller, and in an alloy it also counts how the atoms share the space.", "Our own script averages the atoms' charges, and gives any maximum of the density on a bond between two like atoms of a non-metal or metalloid to those atoms.", "Electrons between the atoms, as in an electride, count as an atom's unless the density has a maximum there.", "The values leave out spin–orbit coupling."], "caution": "The crystal's structure or ground state is in some doubt; see the notes after the results.", "values": {"mean_charges_e": {"Ca": 1.32, "In": -3.04, "Bi": -2.26}, "mean_basin_volumes_Å3": {"Ca": 18.6, "In": 75.9, "Bi": 70.3}}, "structure": {"cell": {"a": 5.384, "c": 7.611}, "sites": [["Ca", "4i", 0, 0.5, 0.2372], ["In", "1a", 0, 0, 0], ["Bi", "1d", 0.5, 0.5, 0.5]], "relaxed_in": "r²SCAN", "starting_structure": "a calculated one from the Alexandria database"}, "ground_state": {"method": "r²SCAN", "program": "our DFT code", "energy_above_hull_meV_per_atom": 32, "magnetic_order": "none"}, "notes_on_the_results": {"notes": ["The remaining notes are on the crystal's structure and ground state.", "The ground state's bands, in r²SCAN, touch or overlap only slightly, and that functional can close a real gap."]}, "run_times": {"this_property": ["Our DFT code, r²SCAN single point with Bader charges (6 atoms, 392 k-points): 22 s on 4 vCPUs (Intel Xeon)."]}}